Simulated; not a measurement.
{"formula": "CaMg9Au3", "space_group": "C2/m", "property": "electric field gradients and quadrupole couplings", "method": {"name": "r²SCAN", "program": "dft", "known_error": "These runs use's own PAW data, which differ from the ground state's."}, "notes": ["The gradients are for atoms at rest. Vzz is the tensor's principal value of largest size. A coupling is the size of eQVzz/h, for the isotope's tabulated quadrupole moment Q (Stone, IAEA, INDC(NDS)-0833, 2021). A site's number counts its element's sites in the structure's order.", "Spin–orbit coupling is left out, which can move the gradients at and beside Au. In our tests it moved some heavy elements' by next to nothing, and Bi's in Bi₂Se₃ by over half."], "caution": "Some of these results are doubtful; see the notes after them.", "values": {"sites": {"Ca": {"Vzz_1e21_V_per_m2": -0.98, "asymmetry": 0.31, "isotope": "43Ca", "quadrupole_coupling_size_MHz": 0.971, "highest_NQR_line_MHz": 0.206}, "Mg1": {"Vzz_1e21_V_per_m2": -1.09, "asymmetry": 0.59, "isotope": "25Mg", "quadrupole_coupling_size_MHz": 5.26, "highest_NQR_line_MHz": 1.49}, "Mg2": {"Vzz_1e21_V_per_m2": 1.28, "asymmetry": 0.93, "isotope": "25Mg", "quadrupole_coupling_size_MHz": 6.15, "highest_NQR_line_MHz": 1.65}, "Mg3": {"Vzz_1e21_V_per_m2": 0.94, "asymmetry": 0.79, "isotope": "25Mg", "quadrupole_coupling_size_MHz": 4.53, "highest_NQR_line_MHz": 1.24}, "Au1": {"Vzz_1e21_V_per_m2": -4.15, "asymmetry": 0.49, "Vzz_axis": "at 79° to its shortest bond (to Mg)", "isotope": "197Au", "quadrupole_coupling_size_MHz": 54.9, "highest_NQR_line_MHz": 28.5}, "Au2": {"Vzz_1e21_V_per_m2": -10.8, "asymmetry": 0.71, "Vzz_axis": "along a (towards a neighbouring Au)", "isotope": "197Au", "quadrupole_coupling_size_MHz": 143, "highest_NQR_line_MHz": 77.3}}}, "structure": {"cell": {"a": 5.655, "b": 13.895, "c": 7.504, "beta": 112.48}, "sites": [["Ca", "2a", 0, 0, 0], ["Mg", "2d", 0, 0.5, 0.5], ["Mg", "8j", 0.1152, 0.3899, 0.2122], ["Mg", "8j", 0.1613, 0.1762, 0.3355], ["Au", "2c", 0, 0, 0.5], ["Au", "4e", 0.25, 0.25, 0]], "relaxed_in": "r²SCAN", "starting_structure": "a calculated one from the Alexandria database"}, "ground_state": {"method": "r²SCAN", "program": "dft", "energy_above_hull_meV_per_atom": 81, "magnetic_order": "none"}, "notes_on_the_results": {"notes": ["At Au1, a coarser mesh of k-points changes the gradient by 6%.", "By Löwdin's projections in the DFT code, Au1's d orbitals hold 9.80 electrons, and dxy + dx²−y² − (dxz + dyz)/2 − dz² is 0.00, with z along the axis of Vzz; Au2's d orbitals hold 9.79 electrons, and dxy + dx²−y² − (dxz + dyz)/2 − dz² is +0.03, with z along the axis of Vzz. These counts move charge from anions to cations, so they compare only between sites with like neighbours, and to about 0.03 electron. A positive imbalance makes Vzz more positive, but uneven p orbitals, which aren't counted, often outweigh it.", "The gradient at Au1 and Au2 is less sure than the known error says. Those of linear gold(I) were 11 to 38% too small, and those of square-planar gold(III) up to 1.9 mm/s off, most of all where the measured one is near zero.", "At Ca, Mg1, Mg2 and Mg3, a coarser mesh of k-points may change the gradient by up to a quarter, or by 0.04 × 10²¹ V/m² where it is small.", "Where the asymmetry is near 1, Vzz's sign and axis say little."]}, "run_times": {"this_property": ["r²SCAN single point with electric field gradients (13 atoms, 756 k-points): 51 s on 16 vCPUs (Intel Xeon).", "r²SCAN single point with electric field gradients on a coarser k-mesh as a check (13 atoms, 375 k-points): 79 s on 4 vCPUs (Intel Xeon).", "r²SCAN single point (13 atoms, 375 k-points): 18 s on 16 vCPUs (AMD EPYC).", "Together these used 24 vCPU-minutes."]}}